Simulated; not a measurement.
{"formula": "Ni3Pd3Pt2", "space_group": "Immm", "property": "magnetocrystalline anisotropy and orbital moments", "method": {"name": "r²SCAN with spin–orbit coupling, in the projected form, by second variation, summed by tetrahedra", "program": "dft", "known_error": "On 20 ferromagnetic metals in our tests, given their measured structures and orders, it had the measured easy direction for 16 and the anisotropy constant within a factor of two for 10, but another order can reverse its sign. r²SCAN has no unique form for spins that can tilt. On 60 random magnets with small cells, in the DFT code but with smearing, older PAW data and coarser k-meshes, the spin–orbit part in its multicollinear form, which we trust less, differed from the projected form's by a median of 21%, and had the other sign for 6. In the projected form, second variation came within 10% of self-consistent runs for 56 of the 58 of those that had both."}, "notes": ["The anisotropy field is 2K/M, the magnetic hardness is √(K/μ₀M²), and the bound on the energy product is for a coercivity as large as that field.", "The anisotropy is for 0 K, and includes the dipolar energy. We haven't tested the orbital moments against measurements.", "An element's sites are numbered as they come in the structure.", "The remaining notes are on the crystal's structure and ground state.", "r²SCAN can give a metal moments that are too large, or that the real one lacks, and can choose the wrong order."], "caution": "Some of these results are doubtful; see the notes after them.", "values": {"anisotropy_constant_MJ_per_m3": 0.72, "anisotropy_energy_meV_per_magnetic_atom": 0.16, "easy_axis": "a", "hard_axis": "b", "direction_is_clear_of_the_k_point_error": true, "anisotropy_field_T": 3.7, "magnetic_hardness_parameter": 1.96, "bound_on_the_energy_product_kJ_per_m3": 47, "spin_magnetisation_T": 0.49, "orbital_moments_μB": {"spins along a": {"Ni1": 0.099, "Ni2": 0.05, "Pd1": 0.043, "Pd2": 0.005, "Pt": 0.128}, "spins along c": {"Ni1": 0.091, "Ni2": 0.056, "Pd1": 0.04, "Pd2": 0.02, "Pt": 0.081}}}, "structure": {"cell": {"a": 3.708, "b": 3.859, "c": 15.228}, "sites": [["Ni", "2a", 0, 0, 0], ["Ni", "4j", 0.5, 0, 0.376], ["Pd", "2c", 0.5, 0.5, 0], ["Pd", "4j", 0.5, 0, 0.1197], ["Pt", "4i", 0, 0, 0.2523]], "relaxed_in": "r²SCAN", "starting_structure": "a calculated one from the Alexandria database"}, "ground_state": {"method": "r²SCAN", "program": "dft", "energy_above_hull_meV_per_atom": 68, "magnetic_order": "ferromagnetic"}, "notes_on_the_results": {"notes": ["Spin–orbit coupling is added to the collinear state by second variation. In r²SCAN the spin moments within atomic spheres are Ni1 1.10, Ni2 1.04, Pd1 0.35, Pd2 0.33, Pt 0.33 μB. The magnetic atoms are taken to be those of Ni1 and Ni2.", "The easiest direction is a. Spins along c cost 0.163 meV per magnetic atom more, and along b, the hardest, 0.667. The barrier between the first two is K = 0.72 MJ/m³, to within about 0.26 from the k-points and how they are summed.", "In meV per magnetic atom, the energy along c less that along a is made of +0.044 from spin–orbit coupling in second variation with smearing, +0.120 from removing the smearing and −0.001 from the dipolar fields between the atoms (without a sample's shape). Half the change in each element's spin–orbit energy is Ni +0.108, Pd +0.037, Pt −0.680. That splits what two elements cause together equally between them, and would add up to the first part if second order were exact. Here the shares add up to −0.535, which is far from it, so they are at best a rough guide to which element causes the anisotropy.", "Orbital moments are means over a site's atoms, projected on orthogonalised (Löwdin) atomic orbitals, in second variation, and positive where parallel to the atom's spin.", "The elements' parts add up to far more than the first part, as second order isn't enough, so second variation may be far off a self-consistent result.", "The dipolar part is summed over the spin density of the run without spin–orbit coupling. It leaves out each atom's field on itself, taking an atom to be all the points that lie nearest to it.", "In its projected form, r²SCAN sees the spin density only along the direction that is being tested, so a tilt of the spins away from that direction has no exchange field.", "By the DFT code's own check, second variation's spin–orbit part may be off even in sign, through terms of higher order in the coupling or too coarse a k-mesh.", "By the DFT code's own check, the state without spin–orbit coupling may be unstable. No lower one was sought, and it could have another anisotropy.", "The finest k-mesh has 12,960 points. The directions' energies are summed on it by tetrahedra, which have no smearing but converge more slowly with the k-mesh. The density, the spin and orbital moments and the elements' shares have a Gaussian smearing of 0.1 eV. The PAW data and the cutoff, of 627 eV, are the defaults of the DFT code."]}, "run_times": {"this_property": ["r²SCAN single point (8 atoms, 480 k-points, spin-polarised): 1.8 min on 4 vCPUs (Intel Xeon).", "NumPy and SciPy, dipolar sum over the spin density: 8 s on 4 vCPUs (Intel Xeon).", "r²SCAN single point with force-theorem magnetic anisotropy, continued from the converged state, 2 runs (8 atoms, 480 k-points, spin-polarised): 14 min (3,840-point k-mesh for the non-self-consistent bands) and 34 min (12,960-point k-mesh for the non-self-consistent bands) on 4 vCPUs (Intel Xeon).", "Together these used 3.3 vCPU-hours."]}}